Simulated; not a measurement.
{"formula": "Mg2GeSiN4", "space_group": "Pmn2_1", "property": "point defect", "of": {"defect": "P on Si's site"}, "method": {"name": "DD-RSH-CAM supercell at one k-point, with the atoms held where r²SCAN left them after a search in PBEsol, and corrected for its size", "program": "VASP 6.6.1, with our DFT code for the band gap and the permittivities, and pydefect 0.10.1 for the correction", "known_error": "Seventeen donors' levels were 0.19 eV from measured ones on average, but the six deeper than 0.1 eV were 0.4 off and the worst 1.7."}, "notes": ["Charges from +1 to −1 were calculated, in a supercell of 64 atoms whose images lie 9.8 Å apart. There, at one mean-value k-point, away from Γ, VASP relaxed ten defect structures with PBEsol, and then, with r²SCAN, the best at each charge that the defect held. A relaxation stops, often at its first step in the second functional, once it is predicted to gain under 4 meV more in the first or 8 meV in the second, and that gain is counted. One that runs out of steps may have up to 50 meV left. The size correction (after Kumagai and Oba) uses a static permittivity of 7.2 to 9.1 by axis.", "VASP then ran DD-RSH-CAM on four of the defect's structures and on the perfect cell, with the atoms held. Those are the states that were stable in r²SCAN or might become so, and the hybrid hasn't tested any other charge. The valence-band top is the perfect cell's highest level, moved by r²SCAN's step from its k-point to the true top, and the gap of 4.8 eV is DD-RSH-CAM's by our DFT code. DD-RSH-CAM's share of exact exchange falls from 100% at short range to 23% at long range, which is the inverse of the crystal's electronic permittivity, and is half way between at 0.3 Å.", "Only the nearest neighbours are listed, so longer bonds may be left out.", "The remaining notes are on the crystal's structure and ground state.", "The gap in r²SCAN is typically 20 to 30% too narrow, by our tests."], "caution": "Some of these results are doubtful; see the notes after them.", "structure": {"cell": {"a": 6.137, "b": 5.701, "c": 5.083}, "sites": [["Mg", "4b", 0.2497, 0.1688, 0], ["Ge", "2a", 0, 0.3494, 0.4904], ["Si", "2a", 0, 0.657, 0.99], ["N", "2a", 0, 0.377, 0.1261], ["N", "2a", 0, 0.6393, 0.6487], ["N", "4b", 0.2395, 0.8121, 0.0858]], "relaxed_in": "r²SCAN", "starting_structure": "a calculated one from the Alexandria database"}, "values": {"host_band_gap_eV": 4.82, "stable_charges": [1, -1], "transition_levels": [{"charges": "+1/-1", "above_valence_band_eV": 4.16, "below_conduction_band_eV": 0.65}]}, "ground_state": {"method": "r²SCAN", "program": "our DFT code", "energy_above_hull_meV_per_atom": 55, "magnetic_order": "none"}, "notes_on_the_results": {"notes": ["As the Fermi level rises through the gap, the defect's charge goes from +1 to −1. (+1/−1) lies 4.16 eV above the valence-band top and 0.65 eV below the conduction-band bottom. It takes more than one electron at once (negative U), and there the charge 0 lies 0.19 eV higher.", "Counting from the valence-band top, the study from r²SCAN's energies, in HSE06's gap of 4.0 eV, has (+1/0) at 3.23 eV; (0/−1) unsettled at 3.73 eV. That puts (+1/0) 0.74 eV below HSE06's conduction-band bottom. That study's energy at a charge of 0 isn't plain r²SCAN's, whose self-interaction tends to spread a carrier. The trapped electron's energy is taken from its orbital, as calculated in the same structure without that carrier. Not all of that study's levels are settled.", "At a charge of +1, it has 4 N at 1.66 to 1.69 Å, where Si had 4 N at 1.74 to 1.78 Å. At a charge of −1, it has 4 N at 1.57 to 1.69 Å, where Si had 4 N at 1.74 to 1.78 Å, and lies 0.3 Å off the site, and one N atom has moved 1.1 Å off its site.", "At a charge of −1, DD-RSH-CAM leaves a force of 0.8 eV/Å, net of any in the perfect cell, on an atom, so that state might gain up to some tenths of an eV by relaxing. With self-interaction taken out, the study in r²SCAN traps an electron 0.74 eV from the conduction-band bottom, at a charge of 0. Methods can differ by half an eV or more on such a carrier, even on one structure."]}, "run_times": {"this_property": ["Our DFT code, r²SCAN DFPT permittivity and Born charges with their ground state (16 atoms, 54 k-points, further k-points of its own for the field's response): 25 s on 16 vCPUs (AMD EPYC).", "Our DFT code, RPA@r²SCAN dielectric matrix at one q-point with its ground state (16 atoms, 2 k-points, 742 empty bands, 150 eV screening cutoff): 12 s on 16 vCPUs (Intel Xeon).", "Our DFT code, DD-RSH-CAM single point (16 atoms, 36 k-points): 23 s on 16 vCPUs (AMD EPYC).", "Our DFT code, r²SCAN single point (16 atoms, 54 k-points): 10 s on 4 vCPUs (Intel Xeon 6975P-C).", "Our DFT code, HSE06 single point (16 atoms, 36 k-points): 36 s on 16 vCPUs (Intel Xeon).", "Our DFT code, r²SCAN single point with band energies (16 atoms, 108 k-points, bands at 4 k-points): 10 s on 4 vCPUs (AMD EPYC 9R45).", "Our DFT code, r²SCAN DFPT Γ-point phonons, permittivity and Born charges with their ground state (16 atoms, 54 k-points, further k-points of its own for the field's response): 78 s on 4 vCPUs (AMD EPYC 9R45).", "pydefect, finite-size charge corrections, 16 runs: 2 to 3 s each on 4 vCPUs, summing to 37 s.", "Its runs, timed or not, include those on the perfect crystal, and the semilocal search for the defect's structures."]}}